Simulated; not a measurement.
{"formula": "BiScS3", "space_group": "P2_1/m", "property": "point defect", "of": {"defect": "Mg on Sc's site"}, "method": {"name": "DD-RSH-CAM supercell at one k-point, with the atoms held where r²SCAN+rVV10 left them after a search in PBEsol, and corrected for its size", "program": "VASP 6.6.1, with our DFT code for the band gap and the permittivities, and pydefect 0.10.1 for the correction", "known_error": "Four deep acceptors' levels were 0.4 to 1.2 eV deeper than measured."}, "notes": ["Charges from +1 to −1 were calculated, in a supercell of 50 atoms whose images lie 10.0 Å apart. There, at one mean-value k-point, away from Γ, VASP relaxed ten defect structures with PBEsol, and then, with r²SCAN+rVV10, the best at each charge that the defect held. A relaxation stops, often at its first step in the second functional, once it is predicted to gain under 4 meV more in the first or 8 meV in the second, and that gain is counted. One that runs out of steps may have up to 50 meV left. The size correction (after Kumagai and Oba) uses a static permittivity of 13 to 47 by axis.", "This Mg has no valence electron left to give once the defect's charge is −1, so at +1 the further holes are on the host's atoms. Only the nearest neighbours are listed, so longer bonds may be left out.", "The remaining notes are on the crystal's structure and ground state.", "Without spin–orbit coupling, the gap in r²SCAN+rVV10 of a compound of Pb, Bi or Po can be far wider than the real one, as it is in PbTe and Bi₂Te₃.", "With spin–orbit coupling a gap in r²SCAN+rVV10 is usually too narrow, so it needn't be nearer the real one than the gap without."], "caution": "Some of these results are doubtful; see the notes after them.", "structure": {"cell": {"a": 6.365, "b": 3.831, "c": 10.6, "beta": 103.85}, "sites": [["Bi", "2e", 0.1316, 0.25, 0.1599], ["Sc", "2e", 0.2622, 0.25, 0.5174], ["S", "2e", 0.5184, 0.25, 0.3557], ["S", "2e", 0.7262, 0.25, 0.9698], ["S", "2e", 0.9536, 0.25, 0.6301]], "relaxed_in": "r²SCAN+rVV10", "starting_structure": "a calculated one from the Alexandria database"}, "values": {"host_band_gap_eV": 2.01, "stable_charges": [1, -1], "further_charges_may_be_stable": true, "transition_levels": [{"charges": "+1/-1", "above_valence_band_eV": 0.08, "below_conduction_band_eV": 1.94}]}, "ground_state": {"method": "r²SCAN+rVV10", "program": "our DFT code", "energy_above_hull_meV_per_atom": 50, "magnetic_order": "none"}, "notes_on_the_results": {"notes": ["VASP then ran DD-RSH-CAM on three of the defect's structures and on the perfect cell, with the atoms held. Those are the states that were stable in r²SCAN or might become so, and the hybrid hasn't tested any other charge. The valence-band top is the perfect cell's highest level, moved by r²SCAN's step from its k-point to the true top, and the gap of 2.0 eV is DD-RSH-CAM's by our DFT code. These values leave out spin–orbit coupling, which narrows the ground state's gap by 0.29 eV. DD-RSH-CAM's share of exact exchange falls from 100% at short range to 12% at long range, which is the inverse of the crystal's electronic permittivity, and is half way between at 0.4 Å.", "As the Fermi level rises through the gap, the defect's charge goes from +1 to −1. (+1/−1) lies 0.08 eV above the valence-band top and 1.94 eV below the conduction-band bottom. It takes more than one electron at once, but there the charge 0 lies 0.06 eV higher by a hydrogen-like estimate, so near that a negative U isn't shown.", "Counting from the valence-band top, the study from r²SCAN+rVV10's energies, in HSE06's gap of 1.8 eV, has (0/−1) shallow, about 0.013 eV from the valence-band top by a hydrogen-like model.", "At a charge of −1, it has 6 S at 2.55 to 2.74 Å, where Sc had 6 S at 2.53 to 2.64 Å. At a charge of +1, it has 6 S at 2.49 to 2.78 Å, where Sc had 6 S at 2.53 to 2.64 Å, and lies 0.3 Å off the site, and 2 S atoms have moved 0.9 to 1.0 Å off their sites, and two S have formed a bond of 2.11 Å.", "In DD-RSH-CAM some of the charge is in a band at a charge of 0, so that state is left out.", "A charge of 0 came out stable in r²SCAN, and here its energy is only an estimate, so the level that skips it may be false.", "The level (+1/−1) lies so near the valence-band top that the charge +1 may not be stable."]}, "run_times": {"this_property": ["Our DFT code, r²SCAN DFPT permittivity and Born charges with their ground state (10 atoms, 60 k-points, further k-points of its own for the field's response): 23 s on 16 vCPUs (AMD EPYC).", "Our DFT code, RPA@r²SCAN dielectric matrix at one q-point with its ground state (10 atoms, 4 k-points, 1,047 empty bands, 150 eV screening cutoff): 27 s on 16 vCPUs (AMD EPYC).", "Our DFT code, DD-RSH-CAM single point (10 atoms, 60 k-points): 3.0 min on 16 vCPUs (AMD EPYC).", "Our DFT code, DD-RSH-CAM's screened stand-in single point with band energies (10 atoms, 60 k-points, bands at 1 k-point): 2.8 min on 16 vCPUs (AMD EPYC).", "Our DFT code, r²SCAN single point, 2 runs (10 atoms): 9 s (36 k-points) and 20 s (150 k-points) on 4 vCPUs (AMD EPYC).", "Our DFT code, r²SCAN single point with band energies (10 atoms, 36 k-points, bands at 101 k-points): 8 s on 16 vCPUs (AMD EPYC).", "Our DFT code, r²SCAN single point with band energies, 2 runs (10 atoms, 36 k-points): 10 s (bands at 24 k-points) and 13 s (bands at 10 k-points) on 4 vCPUs (AMD EPYC).", "Our DFT code, HSE06 single point with band energies (10 atoms, 60 k-points, bands at 1 k-point): 2.0 min on 16 vCPUs (AMD EPYC).", "Our DFT code, r²SCAN single point with band energies (10 atoms, 80 k-points, bands at 4 k-points): 11 s on 4 vCPUs (AMD EPYC).", "Our DFT code, r²SCAN DFPT Γ-point phonons, permittivity and Born charges with their ground state (10 atoms, 60 k-points, further k-points of its own for the field's response): 32 s on 16 vCPUs (AMD EPYC).", "pydefect, finite-size charge corrections, 15 runs: 2 to 3 s each on 4 vCPUs (AMD EPYC), summing to 42 s.", "Its runs, timed or not, include those on the perfect crystal, and the semilocal search for the defect's structures."]}}